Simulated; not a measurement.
{"molecule": "GaCp", "what": "The cross section and rate for the ionisation of (cyclopentadienyl)gallium by electrons, with its polarisability, in the gas", "formula": "C5H5Ga", "ligands": {"Cp": "cyclopentadienyl"}, "about": "Each species is calculated as one molecule in vacuum, in its lowest form found. Molecules are chosen to fill series, and some have never been made.", "series": ["The ions of MCp, in the gas", "The ions of GaX, in the gas", "The ions of GaCpMeₙ, in the gas"], "method": {"structure": "The lowest form found of the neutral, a singlet, from starts that the learned potential OrbMol-v2 proposed. It was relaxed in ωB97X-D3(BJ), in PySCF.", "cross_section": "The binary-encounter-Bethe (BEB) model of Kim and Rudd (Phys. Rev. A 50, 3954), a formula with no fitted constant, on the binding and kinetic energies of Hartree–Fock orbitals from PySCF 2.15.1. Those are in def2-TZVP. The level with the largest share (100%) of the orbital that ωB97X-D3(BJ)'s ion lacks is moved to ωB97M-V's vertical ionisation energy, as is any that lies above that, and the others keep Hartree–Fock's energies, which are often too deep. The rates depend strongly on those levels, so they're rougher than the peak. It's the total over all the ions that a collision gives, but leaves out excitation followed by autoionisation. Orbitals of like energies are listed together. Atoms beyond Ne have that basis uncontracted, and SBKJC core potentials, after Huo and Kim (Chem. Phys. Lett. 319, 576). Ionisation from those cores is left out.", "on_G₀W₀'s_levels": "The same sum, on ωB97X-D3(BJ)'s orbitals in that basis, with their binding energies from PySCF's G₀W₀ (density-fitted, by analytic continuation), and with no level moved. Each estimates a band of the photoelectron spectrum, without spin–orbit coupling, though beyond about 20 eV a real band often breaks up into satellites. Levels that DFT puts deeper than 40 eV only keep DFT's energies, and are marked so. A level's make-up is Löwdin's, in the free atoms' orbitals.", "dipole_and_polarisability": "ωB97M-V without its VV10 term, in PySCF, with all electrons in x2c-TZVPPall and diffuse functions. The polarisability is the electronic part alone, from the dipole in small static fields."}, "checks_against_measurements": ["On 13 measured peak cross sections of main-group molecules (etchants, CO2 and halides of Si, Ga, Ge and Sn), BEB on Hartree–Fock's levels is off by a mean of 1.54 Å² (20.6%), and it misses the limits that were set beforehand (20% in values, 50% in their differences, and 85% of those with the right sign). Its mean signed error is -9.8%, and its largest is 3.71 Å². Its differences between related molecules are 38% off, and 10 of the 11 that are clearly not zero have the right sign. On those 13, BEB on G₀W₀'s levels is off by 22.7%, and misses the limits too. On 7 more (alcohols, oxides of nitrogen and C2H2), which are too few to judge, the two are off by 12.5% and 20.6%, or 16.1% and 19.5% with a rough value for SiMe4.", "The rates, and the cross sections away from the peak, aren't checked.", "On 240 measured photoelectron bands up to 20 eV, of 50 small closed-shell molecules with no metal (matched in order), G₀W₀ is off by a mean of 0.24 eV (1.6%) and at most 1.0 eV, which passes the limit of 3% that was set beforehand. On 58 measured first bands of closed shells, many with heavy atoms, G₀W₀ is off by a mean of 0.15 eV (1.3%) and at most 0.5 eV, which passes the limit of 3% that was set beforehand. Radicals' aren't checked.", "On 16 measured polarisabilities (of hydrides, halides, three metallocenes and OsO4), ωB97M-V is off by a mean of 0.31 Å³ (3.6%), which passes the limit of 6% that was set beforehand, as do its trends. It had no case like this one, so this counts as unchecked."], "vertical_ionisation_energy_eV": {"ωB97M-V": 8.79, "PBE0-D3(BJ)": 8.79, "r²SCAN-D4": 8.79, "B2GP-PLYP-D3(BJ)": 8.86, "CCSD(T)": 8.88}, "Hartree–Fock_orbitals_[binding_eV,kinetic_eV,electrons]": [[8.8, 21.2, 2, "moved to the ionisation energy"], [8.9, 28.6, 4, "moved to the ionisation energy"], [14.5, 37.0, 4], [15.1, 34.9, 4], [16.0, 22.2, 2], [19.4, 26.6, 2], [20.3, 36.0, 4], [26.2, 44.7, 4], [31.0, 345.3, 10], [32.3, 67.5, 2], [122.2, 166.7, 6], [178.2, 88.7, 2], [305.7, 435.9, 10]], "BEB_cross_section_Å²": {"10 eV": 0.748, "12 eV": 1.98, "15 eV": 3.56, "20 eV": 6.43, "30 eV": 10.5, "50 eV": 13.7, "70 eV": 14.2, "100 eV": 13.7, "200 eV": 10.9, "500 eV": 6.49, "1000 eV": 4.01}, "its_peak": {"eV": 70, "Å²": 14.2}, "BEB_rate_coefficient_for_Maxwellian_electrons_m³_per_s": {"kT = 2 eV": {"value": 9e-16, "with_the_methods'_highest_and_lowest_ionisation_energies": [8.5e-16, 9e-16]}, "kT = 3 eV": {"value": 5.4e-15, "with_the_methods'_highest_and_lowest_ionisation_energies": [5.1e-15, 5.4e-15]}, "kT = 5 eV": {"value": 2.7e-14, "with_the_methods'_highest_and_lowest_ionisation_energies": [2.6e-14, 2.7e-14]}, "kT = 10 eV": {"value": 1.1e-13, "with_the_methods'_highest_and_lowest_ionisation_energies": [1.1e-13, 1.1e-13]}}, "on_G₀W₀'s_levels": {"G₀W₀_levels_[binding_eV,kinetic_eV,electrons,make-up]": [[8.9, 31.1, 4, "89% C 2p"], [9.1, 24.2, 2, "70% Ga 4s"], [13.1, 37.5, 4, "78% C 2p"], [13.7, 36.1, 4, "71% C 2p, 26% H 1s"], [14.4, 23.4, 2, "74% C 2p, 20% Ga 4s"], [17.5, 27.6, 2, "57% C 2p, 29% H 1s"], [18.0, 37.0, 4, "48% C 2p, 25% C 2s"], [22.4, 61.2, 4, "52% C 2s, 28% C 2p"], [25.3, 345.7, 10, "97% Ga 3d"], [27.0, 42.0, 2, "60% C 2s, 25% C 2p"], [104.4, 165.6, 6, "100% Ga 3p", "DFT's"], [155.2, 87.9, 2, "100% Ga 3s", "DFT's"], [279.6, 435.4, 10, "99% C 1s", "DFT's"]], "BEB_cross_section_Å²": {"10 eV": 0.597, "12 eV": 1.73, "15 eV": 3.57, "20 eV": 6.87, "30 eV": 11.4, "50 eV": 15.0, "70 eV": 15.5, "100 eV": 15.0, "200 eV": 11.9, "500 eV": 7.14, "1000 eV": 4.42}, "its_peak": {"eV": 70, "Å²": 15.5}, "BEB_rate_coefficient_for_Maxwellian_electrons_m³_per_s": {"kT = 2 eV": 8.1e-16, "kT = 3 eV": 5.1e-15, "kT = 5 eV": 2.7e-14, "kT = 10 eV": 1.2e-13}, "agreement": "Its first level, at 8.87 eV, is 1% above ωB97M-V's vertical ionisation energy without its spin–orbit shift. Its peak is 9% above that on Hartree–Fock's levels, and its rate at kT = 3 eV is 4% below theirs."}, "in_ωB97M-V": {"dipole_moment_D": 0.26, "mean_polarisability_Å³": 12.9}, "atoms_in_ωB97X-D3(BJ)_Å": "Ga 0.000 0.000 0.000; C 0.216 2.010 1.312; C -0.031 0.949 2.216; C -1.330 0.450 1.959; C -1.886 1.203 0.897; C -0.930 2.167 0.498; H 1.123 2.596 1.254; H 0.653 0.583 2.968; H -1.812 -0.365 2.480; H -2.867 1.065 0.466; H -1.053 2.895 -0.292", "run_times": ["ωB97X-D3(BJ) relaxations of a neutral species, with its vibrations, and its single points in four functionals and with spin–orbit coupling, and its ions at that structure, its Hartree–Fock orbitals and its dipole in small fields, in PySCF (11 atoms): 766 s on 8 vCPUs (Intel Xeon).", "ωB97X-D3(BJ) single points of a neutral and its cation, with the neutral's Hartree–Fock orbitals and G0W0 levels, in PySCF (11 atoms): 138 s on 4 vCPUs (AMD EPYC)."]}